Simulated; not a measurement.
{"formula": "Ta2Pd", "space_group": "P4/nmm", "property": "optical response and colour of a metal", "method": {"name": "r²SCAN", "program": "dft", "known_error": "In our tests on 21 metals, its reflectance near 633 nm missed the measured one by 4 percentage points in the median, but by 19 to 28 in copper, TiN and AuAl₂, and in an earlier test by 38 in VN."}, "notes": ["The spectrum is that of independent particles, without local fields or spin–orbit coupling. The free electrons' damping isn't calculated, but taken as 0.1 eV. The transitions between bands are smeared by 0.1 eV, and their lifetimes, which would smooth peaks and dips, are left out.", "A reflectance is a flat surface's at normal incidence, and the colour is that of its mirror reflection in daylight. They and ε are means over polarisations. The film is free-standing and has that mean ε, and the sunlight is AM1.5G. The sphere is far smaller than the wavelength, and a value for a range is a mean over photon energy.", "The lowest plasmon is taken as the first energy at which ε₁ rises through zero with an ε₂ under 2, or under 5 if that zero is sharp. The strongest peak of energy loss can lie far higher. Over 8 eV ε₁ often grazes zero, so the plasmon can be many eV wide, and another zero could have counted. Its energy hasn't been tested against measurement."], "structure": {"origin_choice": 2, "cell": {"a": 3.286, "c": 9.398}, "sites": [["Ta", "2c", 0.25, 0.25, 0.0854], ["Ta", "2c", 0.25, 0.25, 0.7339], ["Pd", "2c", 0.25, 0.25, 0.4146]], "relaxed_in": "r²SCAN", "starting_structure": "a calculated one from the Open Quantum Materials Database"}, "values": {"unscreened_plasma_energy_of_free_electrons_eV": 5.15, "least_unscreened_plasma_energy_over_polarisations_eV": 3.98, "polarisation_of_plasmon_and_onset": "across c", "lowest_plasmon_eV": 20.57, "interband_onset_eV": null, "reflectance_percent": {"450 nm": 55, "550 nm": 56, "633 nm": 56, "650 nm": 56}, "permittivity_at_633_nm": {"ε1": 3.5, "ε2": 26}, "interband_ε2": {"0.5 eV": 43, "0.75 eV": 37, "1 eV": 34, "1.25 eV": 23, "1.5 eV": 27, "2 eV": 26, "3 eV": 17, "5 eV": 12}, "colour_CIELAB": {"L*": 79, "a*": 0, "b*": 1, "C*": 1}, "sunlight_absorbed_by_an_opaque_piece_percent": 41, "daylight_through_a_10_nm_film_percent": 18, "width_of_hyperbolic_range_eV": 0.0, "absorption_of_a_small_sphere_in_water_um2_per_um3": {"400 to 700 nm": 11, "700 to 1350 nm": 4.6}, "mean_interband_ε2_from_800_to_2500_nm": 32}, "ground_state": {"method": "r²SCAN", "program": "dft", "energy_above_hull_meV_per_atom": 0, "magnetic_order": "none"}, "notes_on_the_results": {"notes": ["The free electrons' plasma energy is 5.15 eV (5.6 across c and 4.0 along c). The plasmon is given for light polarised across c, where the crystal conducts best. That polarisation's ε₁ first rises through zero at 1.84 eV, but with an ε₂ of 24 that is too damped to count as a plasmon. The lowest zero that is sharp, or has little loss, is the plasmon at 20.57 eV.", "For light polarised across c, the ε₂ of the transitions between bands is already over 1 at 0.3 eV, the lowest energy that is looked at, so no onset is given. A clear window, in which it stays under 1 just above the plasmon, is looked for only where the plasmon lies under 5 eV.", "At 633 nm, depending on the polarisation, it reflects 55% across c and 58% along c, a contrast of 3 points.", "The absorption of a small sphere of it in water has no strong, clear peak between 0.5 and 5 eV, but rises to 42 μm² per μm³ by 5 eV. The sphere's plasmon needs ε₁ near −3.5 and a small ε₂.", "From 2.29 eV to 3.52 eV, ε₁ is negative for one polarisation and positive for another, and that is the widest of several such stretches. But to count as hyperbolic it has to be larger in size than ε₂ in both, and no such range is 0.05 eV wide. Within that stretch it comes nearest at 2.84 eV, where ε is −3.3 + 19i across c and 5.6 + 21i along c."]}, "run_times": {"this_property": ["r²SCAN single point with independent-particle optics (6 atoms, 588 k-points, 61 empty bands): 11 min on 4 vCPUs (AMD EPYC)."]}}